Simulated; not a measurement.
{"formula": "Cs2CrCl6", "space_group": "P6_3mc", "property": "orbital make-up of the electronic states", "method": {"name": "r²SCAN+U+rVV10 (U = 1 eV on Cr), with Löwdin's projections of the states", "program": "our DFT code", "known_error": "In our tests on eleven compounds of Cr to Ni, VASP's U, which acts on other orbitals than our DFT code's, gave the d states 1 to 9 points more of the valence edge, in one made the lowest empty state another band's, and moved the d states' centre up by up to 0.4 eV and the anion's p down by up to 0.6 in the five where those were compared, while another choice of orbitals often changes a share by 10 to 60% of itself."}, "notes": ["Our DFT code projects the states on free atoms' orbitals, made orthogonal by Löwdin's method, and our own script averages over energy, so counts and shares are approximate.", "A shell's centre is the mean energy of the middle 80% of its filled states, over all its element's atoms, and its marks are the means around their 10% and 90% points. Its count includes its share of the bonds, so a formally empty shell has one too.", "Energies are from the valence-band top, and states are counted down to −17 eV. A shell may have gaps between its marks, so its centre is a mean and needn't be a level. Weight in a distant band can pull a mark far out, and the centre too.", "The U lowers the filled states of the shell that it acts on and raises the empty ones, so these figures depend on its size.", "The shares of the highest filled and the lowest empty state are means over any states that are degenerate with them. Those within 0.3 eV can differ, since a flatter band nearby can outweigh that state.", "The rest of the states lies in shells that aren't named, such as most elements' outer s, or in no orbital, as between the atoms. Most metals' empty p shells aren't projected on, so their neighbours' counts and shares take in part of that weight.", "The empty d shell of Cs isn't projected on, so the other atoms' shares take in part of that weight.", "These states are calculated without spin–orbit coupling, which would split Cs 5p.", "The remaining notes are on the crystal's structure and ground state.", "In our tests on five chlorides and bromides, the gap in r²SCAN with a U was up to 1.5 eV too narrow.", "r²SCAN+U+rVV10 can choose the wrong magnetic order, or give one to a crystal that really has none."], "caution": "The crystal's structure or ground state is in some doubt; see the notes after the results.", "structure": {"cell": {"a": 7.117, "c": 11.541}, "sites": [["Cs", "2a", 0, 0, 0], ["Cs", "2b", "1/3", "2/3", 0.2417], ["Cr", "2b", "1/3", "2/3", 0.8646], ["Cl", "6c", 0.1794, 0.8206, 0.752], ["Cl", "6c", 0.4857, 0.5143, 0.9807]], "relaxed_in": "r²SCAN+U+rVV10 (U = 1 eV on Cr)", "starting_structure": "a calculated one from the Alexandria database"}, "values": {"filled_shells": {"Cs 5p": {"electrons_per_atom": 6.0, "centre_eV": -5.83, "lower_mark_eV": -6.0, "upper_mark_eV": -5.1}, "Cr 3d": {"electrons_per_atom": 4.5, "centre_eV": -2.63, "lower_mark_eV": null, "upper_mark_eV": -0.5}, "Cl 3p": {"electrons_per_atom": 5.5, "centre_eV": -1.43, "lower_mark_eV": -3.1, "upper_mark_eV": -0.2}}, "shares_within_0.3_eV_of_the_valence_band_top_percent": {"Cl 3p": 97, "Cr 3d": 2, "the rest": 1}, "shares_within_0.3_eV_of_the_conduction_band_bottom_percent": {"Cr 3d": 59, "Cl 3p": 38, "the rest": 3}, "shares_of_the_highest_filled_state_percent": {"Cl 3p": 100}, "shares_of_the_lowest_empty_state_percent": {"Cr 3d": 61, "Cl 3p": 36, "the rest": 3}, "other_spins_edge_below_the_valence_band_top_eV": 0.0, "other_spins_edge_above_the_conduction_band_bottom_eV": 1.94, "top_and_bottom_have_opposite_spins": true}, "ground_state": {"method": "r²SCAN+U+rVV10", "program": "our DFT code", "energy_above_hull_meV_per_atom": 64, "magnetic_order": "ferromagnetic"}, "notes_on_the_results": {"notes": ["Part of Cr 3d lies far down, among the s bands, which pull its lower mark down to −5.5 eV, so that isn't given as a value.", "The highest energy at which Cs 5p holds most of the states is −5.57 eV, and the next band begins 1.65 eV above that.", "The remaining notes are on the crystal's structure and ground state.", "Another structure of this formula, one built by analogy with a form of Cs₂MnCl₆, in space group Fm-3m, lies 8 meV per atom below the crystal.", "The electrons with a U may settle in several states, and this is the lowest that a search found in this cell."]}, "run_times": {"this_property": ["Our DFT code, r²SCAN+U+rVV10 single point with density of states (18 atoms, 75 k-points, 405-point k-mesh for the density of states, spin-polarised): 58 s on 16 vCPUs (AMD EPYC)."]}}